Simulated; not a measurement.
{"material": "amorphous Al₅₂Hf₃₈Si₁₀ oxynitride with 50% N", "nominal_atomic_percent": {"Al": 21.74, "Hf": 15.89, "N": 29.1, "O": 29.1, "Si": 4.18}, "how_its_cells_were_made": "The learned potential PET-MAD-S 1.6 cooled 6 melts of about 100 atoms (starting temperature 4300 to 4400 K) at 94 to 98 K/ps, with its pressure corrected to DFT's, to 45% of their starting temperature, and then to 300 K in a few ps. VASP, in r²SCAN+rVV10 without spin, then relaxed each glass's atoms and volume at 0 K. Springs kept the hot anions from pairing. So fast a quench leaves more disorder than a real glass has, and the composition may really crystallise or unmix.", "cells": 6, "density": {"method": "The volume that VASP's r²SCAN+rVV10 gave after the learned potential's quench.", "known_error": "It was 4% from the measured density (root mean square) in 45 oxide glasses and dense films.", "g_per_cm3": 6.2}, "thermal_conductivity": {"method": "Calculated by the harmonic theory of Allen and Feldman, in r²SCAN+rVV10 without spin, by our plane-wave PAW DFT code. That relaxed each cell's atoms again at its volume, to 0.003 eV/Å, and found its force constants by perturbation theory, at 500 eV and Γ. They were interpolated to 4×4×4 wavevectors, with the long-ranged forces of the Born charges. A mode's diffusivity sums its couplings to the others by the heat flux, and we gave that sum's delta function a Gaussian's standard deviation of 1.4 to 1.5 meV, which is four spacings of the lower half of the modes. The modes have Bose–Einstein statistics, and the structure is frozen at every temperature. Anharmonicity, the long free paths of sound waves, any electrons' heat and a film's interfaces are left out.", "known_error": "It usually reads low, and it failed its check on films. For about 55 bulk oxide glasses at room temperature, it gave a median 0.8 of the measured value, and 0.65 to 1.1 for eight in ten. About a quarter of those were measured as diffusivities, which we multiplied by our own heat capacities. For 19 oxide and nitride films the median was 0.8 too, but that range was 0.5 to 1.6, and it predicted the changes between one laboratory's films no better than assuming none. In–Zn and In–Ga–Zn oxides read 0.45 to 0.75, and no oxide of Hf or Zr could be checked. Other temperatures are nearly unchecked, and the cold values can be much lower still, as Si₃N₄'s was at 100 K.", "numerical_tests": "In tests on three to fourteen oxide cells each, other k-points, a higher cutoff or HSE06 moved the value at 300 K by under 2%. Twice the atoms moved Al₂O₃'s by 2%, and SiO₂'s by −1 ± 8%. VASP's force constants, with our own sum, agreed within 3% in two cells.", "cautions": ["Some of these results are doubtful; see the notes after them."], "at_300_k_w_per_m_k": 0.838, "its_standard_error_over_the_cells": 0.01, "by_cell_at_300_k_w_per_m_k": {"1": 0.822, "2": 0.838, "3": 0.865, "4": 0.786, "5": 0.849, "6": 0.87}, "thermal_diffusivity_at_300_k_mm2_per_s": 0.354, "by_temperature_w_per_m_k": {"100 K": 0.341, "150 K": 0.512, "200 K": 0.651, "250 K": 0.758, "300 K": 0.838, "400 K": 0.944, "500 K": 1.01, "600 K": 1.04}, "notes_on_the_results": {"cautions": ["In cell 3, some interpolated modes away from Γ are imaginary, and are left out."]}}, "minimum_thermal_conductivity": {"method": "Cahill and Pohl's formula, for comparison, with the speeds of sound from Voigt's averages of VASP's r²SCAN+rVV10 elastic constants. For those a learned potential proposed how the ions follow a strain.", "known_error": "For about 75 oxides and nitrides, the value at 300 K was a median 1.0 times the measured one, and 0.7 to 1.6 for eight in ten. Such cells' Young's moduli average about a fifth under the measured ones, so the speeds are probably a tenth low.", "longitudinal_and_transverse_speeds_km_per_s": [5.99, 3.18], "at_300_k_w_per_m_k": 1.1, "at_high_temperature_w_per_m_k": 1.3}, "thermodynamics": {"method": "Our harmonic sums over the same r²SCAN+rVV10 modes of our DFT code, at constant volume.", "known_error": "They weren't checked against measurements. They leave out anharmonicity, expansion, the glass transition and the configurational entropy.", "heat_capacity_j_per_g_k": {"100 K": 0.133, "150 K": 0.212, "200 K": 0.282, "250 K": 0.338, "300 K": 0.382, "400 K": 0.443, "500 K": 0.479, "600 K": 0.502}, "vibrational_entropy_at_300_k_j_per_k_and_mole_of_atoms": 15.9, "zero_point_energy_mev_per_atom": 83.8}, "vibrations": {"method": "Our sums over the same harmonic r²SCAN+rVV10 modes and Allen–Feldman diffusivities of our DFT code, with the cells pooled. A participation ratio is 1 where all atoms share a mode's energy equally.", "known_error": "They weren't checked against measurements. In four cells of various glasses, VASP's wavenumbers agreed within about 5 cm⁻¹ (root mean square). So small a cell describes the lowest band poorly, and overstates a localised mode's participation ratio.", "columns": ["per cent of the modes", "their mean diffusivity in mm²/s", "per cent of the conductivity at 300 K", "their mean participation ratio at Γ", "per cent of the infrared intensity at Γ, by the Born charges of every cell"], "by_wavenumber_per_cm": {"0 to 100": [6.3, 0.589, 15.3, 0.14, 0.7], "100 to 200": [13.5, 0.339, 18.3, 0.23, 3.0], "200 to 300": [13.2, 0.388, 19.0, 0.39, 6.1], "300 to 400": [13.0, 0.365, 15.8, 0.4, 10.3], "400 to 500": [12.7, 0.327, 12.0, 0.38, 14.6], "500 to 600": [11.9, 0.292, 8.4, 0.33, 21.4], "600 to 700": [10.0, 0.276, 5.4, 0.29, 17.3], "700 to 800": [8.9, 0.244, 3.4, 0.24, 14.0], "800 to 900": [6.5, 0.219, 1.8, 0.17, 6.3], "900 to 1000": [3.3, 0.147, 0.5, 0.07, 5.0], "1000 to 1100": [0.6, 0.072, 0.0, 0.03, 1.0], "1100 to 1200": [0.1, 0.037, 0.0, 0.02, 0.3]}}, "dielectric_response": {"method": "Perturbation theory in r²SCAN+rVV10 by our DFT code, on a shifted 2×2×2 mesh, with the ions' part from the harmonic modes at Γ. One soft mode can dominate that part in a cell, so these are medians over every cell.", "known_error": "These weren't themselves checked against measurements. In 356 oxide cells both constants were a median 2% above those of a method in VASP, whose static constant erred by about 25% against measured oxides. That one was 1.6 to 1.8 times too high for five of nine films with much La or Zr, and only 0.4 to 0.6 of the four highest measured constants, those of Nb₂O₅, SrTa₂O₆, LaLuO₃ and a bismuth borate.", "electronic_dielectric_constant": 4.52, "static_dielectric_constant": 15.3, "mean_born_charges_e": {"Al": 2.84, "Hf": 4.58, "N": -2.76, "O": -2.31, "Si": 3.21}}, "run_times": ["r²SCAN+rVV10 relaxation, perturbation theory with a field and Allen–Feldman sums in our DFT code, 6 runs (98 to 103 atoms): 500 to 703 s each on 16 vCPUs (AMD EPYC)."]}